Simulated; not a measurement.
{"formula": "C12H28N2O4Pd", "space_group": "P-1", "property": "band gap", "method": {"name": "HSE06, without phonons or spin–orbit coupling, but for the values that name the coupling", "program": "dft", "known_error": "In our tests on crystals of molecules or rare-gas atoms, HSE06's gap was 2 to 4.6 eV narrower than our G₀W₀'s and 3.8 narrower than one measured band gap, though 0.3 above one edge of absorption."}, "notes": ["If this gap lies between the filled and the empty d levels of Pd, excitations within that shell can absorb light far below it.", "Coordinates of k are in the reciprocal axes of the conventional cell."], "structure": {"cell": {"a": 6.75, "b": 7.956, "c": 8.272, "alpha": 65.97, "beta": 84.53, "gamma": 80.13}, "sites": [["N", "2i", 0.0754, 0.2669, 0.8866], ["H", "2i", 0.036, 0.5173, 0.6661], ["H", "2i", 0.0513, 0.3145, 0.6223], ["H", "2i", 0.0107, 0.3225, 0.9754], ["H", "2i", 0.1449, 0.8676, 0.4684], ["H", "2i", 0.2974, 0.0184, 0.4884], ["H", "2i", 0.3268, 0.4055, 0.8071], ["H", "2i", 0.2894, 0.7364, 0.2391], ["H", "2i", 0.3034, 0.543, 0.1826], ["H", "2i", 0.3014, 0.51, 0.4081], ["H", "2i", 0.3141, 0.2699, 0.1349], ["H", "2i", 0.3609, 0.1802, 0.804], ["H", "2i", 0.3415, 0.0429, 0.1398], ["H", "2i", 0.3859, 0.775, 0.5574], ["H", "2i", 0.5413, 0.1761, 0.0568], ["Pd", "1a", 0, 0, 0], ["C", "2i", 0.0125, 0.6196, 0.2879], ["C", "2i", 0.1641, 0.8393, 0.7345], ["C", "2i", 0.2399, 0.6011, 0.2786], ["C", "2i", 0.2552, 0.8795, 0.5505], ["C", "2i", 0.2953, 0.2627, 0.8792], ["C", "2i", 0.3782, 0.1831, 0.0635], ["O", "2i", 0.1378, 0.6784, 0.8329], ["O", "2i", 0.1191, 0.9838, 0.772]], "relaxed_in": "r²SCAN+rVV10", "starting_structure": "a measured one from the Crystallography Open Database"}, "values": {"band_gap_eV": 4.78, "gap_type": "indirect, but nearly direct", "valence_top_at": "zone-boundary point k = (0.5, 0, 0)", "conduction_bottom_at": "zone-boundary point k = (0, 0, 0.5)", "least_direct_gap_eV": 4.81, "least_direct_gap_at": "zone-boundary point k = (0.5, 0, 0.5)", "band_gap_with_spin_orbit_eV": 4.71}, "ground_state": {"method": "r²SCAN+rVV10", "program": "dft", "energy_above_hull_meV_per_atom": 95, "band_gap_eV": 3.21, "magnetic_order": "none"}, "notes_on_the_results": {"notes": ["The gap with spin–orbit coupling is HSE06's, less the 0.07 eV that the coupling takes from the gap in r²SCAN on this structure.", "The remaining notes are on the crystal's structure and ground state.", "Its volume ends 10% smaller than in the measured structure from which it began. The calculation leaves out thermal and zero-point expansion."]}, "run_times": {"this_property": ["HSE06 single point with band energies (47 atoms, 18 k-points, bands at 6 k-points): 23 s on 16 vCPUs (AMD EPYC).", "r²SCAN single point, 2 runs (47 atoms): 7 s (30 k-points) and 11 s (120 k-points) on 16 vCPUs (AMD EPYC).", "r²SCAN single point with band energies, 2 runs (47 atoms, 30 k-points): 12 s (bands at 114 k-points) and 15 s (bands at 67 k-points) on 16 vCPUs (AMD EPYC).", "r²SCAN+SOC single point with band energies (47 atoms, 30 k-points, with a search for the band edges over many further k-points): 17 s on 16 vCPUs (AMD EPYC).", "Together these used 23 vCPU-minutes.", "Of these, the runs added for a study of the band edges with spin–orbit coupling (methods run: r²SCAN, r²SCAN+SOC) used 17 vCPU-minutes.", "A calculation may also rest on runs that weren't added for it."]}}